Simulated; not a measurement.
{"formula": "SrF4", "space_group": "C2/m", "property": "band gap under pressure", "method": {"name": "r²SCAN, from cells of slightly less and more volume with the shape and atoms relaxed, at 0 K", "program": "dft", "known_error": "In our tests of r²SCAN on nine mostly stiff crystals without moments, the gap's dE/d ln V was on average 1.0 eV from the measured one and its dE/dP 7 meV per GPa, though a soft crystal's error per GPa can be many times that."}, "notes": ["The remaining notes are on the crystal's structure and ground state.", "The gap of a halide in r²SCAN is typically 25 to 35% too narrow, by our tests."], "values": {"gap_slope_with_pressure_meV_per_GPa": -137, "gap_slope_with_log_volume_eV": 2.4, "least_direct_gap_slope_with_log_volume_eV": 2.13, "hydrostatic_bulk_modulus_GPa": 17.5}, "structure": {"cell": {"a": 7.038, "b": 4.04, "c": 5.412, "beta": 116.79}, "sites": [["Sr", "2a", 0, 0, 0], ["F", "4i", 0.2731, 0, 0.8331], ["F", "4i", 0.4336, 0, 0.5798]], "relaxed_in": "r²SCAN", "starting_structure": "a calculated one from the Open Quantum Materials Database"}, "ground_state": {"method": "r²SCAN", "program": "dft", "energy_above_hull_meV_per_atom": 78, "band_gap_eV": 2.47, "magnetic_order": "none"}, "notes_on_the_results": {"notes": ["With 2% less and more volume (steps of 0.02 in ln V), and the shape and atoms relaxed, the pressure changes by +0.38 and −0.32 GPa, which is a bulk modulus of 17.5 GPa. Each 1% of volume changes a by 0.06%, b by −0.14% and c by 0.67%, and the angles too.", "The r²SCAN gap changes by −47 meV when squeezed and by +49 meV when stretched, so dE/d ln V is 2.40 eV and dE/dP is −137.2 meV per GPa.", "The least direct gap changes by −42 meV when squeezed and by +43 meV when stretched, so its dE/d ln V is 2.13 eV and its dE/dP is −122.0 meV per GPa.", "The remaining notes are on the crystal's structure and ground state.", "The crystal's relaxation began in space group P-1 with 10 atoms in the primitive cell, and ended within 0.03 Å of the higher symmetry of space group C2/m."]}, "run_times": {"this_property": ["r²SCAN relaxation in a fixed cell, 7 runs (5 atoms, 567 k-points): from 6 s (1 step) to 9 s (5 steps) on 16 vCPUs (AMD EPYC), summing to 55 s.", "r²SCAN single point with band energies, 3 runs (5 atoms, 144 k-points): from 7 s to 8 s (both of those: bands at 109 k-points) on 4 vCPUs (AMD EPYC), summing to 23 s.", "Together these used 16 vCPU-minutes."]}}